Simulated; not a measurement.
{"formula": "Tl4Sc3NpSe8", "space_group": "R-3m", "property": "relaxed structure and formation energy", "method": {"name": "r²SCAN+rVV10", "program": "dft", "known_error": "On compounds of Pa to Cm in our tests, with or without rVV10, it missed over 50 measured formation enthalpies by 0.07 to 0.08 eV per atom and 147 volumes by 2.2% on average."}, "notes": ["A learned potential took the relaxation's first steps, and DFT finished it. No distortion of lower symmetry was looked for, except any that an order of spins or orbitals brings, so the crystal may be unstable against one.", "The hull is built from a list of measured and predicted phases of these elements, in the same method. Most of those were relaxed by a learned potential and then loosely by DFT, which in a few left the potential's cell as it was.", "In our tests the cohesive energies of 22 transition metals missed by 0.4 eV per atom on average, and a compound carries its elements' errors in proportion.", "In our tests the cohesive energies of Th to Cm missed by up to 1 eV per atom.", "Without spin–orbit coupling, which lowers free atoms of Tl, Pb, Bi and Po, the cohesive energy is too high.", "A label such as Tl1 counts that element's sites, in the structure's order.", "The formation energy is relative to hcp Tl, hcp Sc (ferromagnetic in r²SCAN+rVV10, unlike the real metal; the moments lower that metal by about 40 meV per Sc atom), α-Np and trigonal Se.", "Our list of phases has no other structure of this formula, so none was compared.", "A partly filled 5f shell has several states in r²SCAN, and a calculation can end in one that is up to 0.1 eV per atom above the lowest, with another gap and another ranking of the magnetic orders.", "The moments on neptunium are the spins alone, without the orbital moment, which opposes the spin and is usually as large or larger. The real moments on neptunium, and their order, may be quite different, or they may vanish.", "Neptunium has no stable isotope, so this crystal is radioactive.", "r²SCAN+rVV10 can choose the wrong magnetic order, or give one to a crystal that really has none."], "caution": "Some of these results are doubtful; see the notes after them.", "structure": {"cell": {"a": 8.037, "c": 22.955}, "sites": [["Tl", "3a", 0, 0, 0], ["Tl", "9e", 0.5, 0, 0], ["Sc", "9d", 0.5, 0, 0.5], ["Np", "3b", 0, 0, 0.5], ["Se", "6c", 0, 0, 0.2315], ["Se", "18h", 0.1585, 0.8415, 0.0998]], "relaxed_in": "r²SCAN+rVV10", "before_relaxation": {"source": "a calculated one from the Alexandria database", "space_group": "R-3m", "cell": {"a": 8.075, "c": 23.241}, "sites": [["Tl", "3a", 0, 0, 0], ["Tl", "9e", 0.5, 0, 0], ["Sc", "9d", 0.5, 0, 0.5], ["Np", "3b", 0, 0, 0.5], ["Se", "6c", 0, 0, 0.231], ["Se", "18h", 0.1603, 0.8397, 0.1006]]}}, "values": {"formation_energy_eV_per_atom": -1.419, "energy_above_hull_meV_per_atom": 15, "cohesive_energy_eV_per_atom": 4.46, "band_gap_eV": 0.78, "density_g_per_cm3": 7.07, "volume_Å3_per_atom": 26.75, "magnetic_order": "antiferromagnetic", "kind_of_order_is_decided_in_this_method": false, "net_moment_μB_per_formula_unit": 0.0, "dimensions_of_bonding": 3, "is_polar": false, "nearest_neighbours_Å": {"Sc–Se": 2.74, "Np–Se": 2.88, "Tl–Se": 3.18}, "neighbours": {"Tl1": "6 Se at 3.18 Å", "Tl2": "6 Se (2 at 3.29 and 4 at 3.30 Å) [TlSe₆ octahedron, angles 75 to 105°]", "Sc": "6 Se (4 at 2.74 and 2 at 2.76 Å) [ScSe₆ octahedron, angles 86 to 94°]", "Np": "6 Se at 2.88 Å [NpSe₆ octahedron, angles 86 to 94°]", "Se1": "3 Sc at 2.76 Å and 3 Tl at 3.29 Å", "Se2": "2 Sc at 2.74 Å, 1 Np at 2.88 Å and 3 Tl (1 at 3.18 and 2 at 3.30 Å)"}, "lowest_mixture_of_other_formulas": [{"formula": "TlScSe2", "space_group": "R-3m", "share_of_atoms": 0.75, "formation_energy_eV_per_atom": -1.457, "structure_is_from": "the Materials Project"}, {"formula": "TlNpSe2", "space_group": "R-3m", "share_of_atoms": 0.25, "formation_energy_eV_per_atom": -1.367, "structure_is_from": "OQMD"}], "energy_above_that_mixture_meV_per_atom": 15}, "notes_on_the_results": {"notes": ["Through its 6 Se, Tl1 shares edges with 6 Tl and 6 Sc, and corners with 6 Np. Through its 6 Se, Tl2 shares edges with 6 Tl, 4 Sc and 2 Np, and corners with 6 Sc. Through its 6 Se, Sc shares edges with 6 Tl, 4 Sc and 2 Np, and corners with 6 Tl. Through its 6 Se, Np shares edges with 6 Tl and 6 Sc, and corners with 6 Tl.", "The magnetic order is undecided, since the states that were compared may fill their orbitals differently.", "Whether the band gap is direct is left open, since the calculated cell, of 32 atoms, is nearly 8 copies of a smaller one, whose bands it folds together. r²SCAN puts the filled 5f levels of neptunium too high and the empty ones too low, so the real gap may be much wider than r²SCAN's. The calculation leaves out spin–orbit coupling, which may narrow or close its gap. In our tests on 202 insulators with thallium, it took 0.15 eV off the gap in the median, and up to 1.0.", "Its bands and formation energy have no values with spin–orbit coupling, since the further runs for that didn't find the crystal's gap again, even without the coupling. In r²SCAN+rVV10 their gaps are 0.55 eV with it and none without it, on their own k-mesh."]}, "run_times": {"relaxation_and_ground_state": ["The learned potential PET-OMat, first guess at the structure, which DFT may not use (16 atoms): 9 s on 4 vCPUs (AMD EPYC).", "r²SCAN+rVV10 single point, 2 runs (16 atoms, spin-polarised): 82 s (3×3×3 k-mesh, light settings) and 2.6 min (25 k-points) on 4 vCPUs (Intel Xeon).", "r²SCAN+rVV10 single point, 9 runs (spin-polarised, light settings): from 36 s (16 atoms, 128 k-points) to 2.9 min (32 atoms, 64 k-points) on 16 vCPUs (Intel Xeon), summing to 12 min.", "r²SCAN+rVV10 relaxation, 7 runs (spin-polarised): from 84 s (16 atoms, 108 k-points, 3 steps) to 23 min (32 atoms, 256 k-points, 5 steps) on 16 vCPUs (Intel Xeon), summing to 61 min.", "r²SCAN+rVV10 single point with band energies, 5 runs (32 atoms, spin-polarised): from 1.7 min (16 k-points, bands at 7 k-points) to 4.5 min (50 k-points, bands at 39 k-points) on 16 vCPUs, summing to 15 min.", "r²SCAN+rVV10+SOC single point with band energies (32 atoms, 16 k-points, bands at 7 k-points): 31 min on 16 vCPUs (Intel Xeon).", "Together these used 32 vCPU-hours."]}}